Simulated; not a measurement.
{"formula": "YPS", "space_group": "Pnma", "property": "refractive index and optical absorption", "method": {"name": "r²SCAN by independent particles, moved to HSE06's gap, without excitons, local fields, phonons or spin–orbit coupling", "program": "dft", "known_error": "In our tests on 54 crystals with direct gaps over 1.2 eV, it missed the refractive index measured below the gap by 3% on average, while Abbe numbers were about a quarter too high, and absorption near the edge was often only half the measured."}, "notes": ["Coordinates of k are in the reciprocal axes of the conventional cell."], "caution": "Some of these results are doubtful; see the notes after them.", "structure": {"cell": {"a": 5.378, "b": 5.335, "c": 16.747}, "sites": [["Y", "4c", 0.0123, 0.25, 0.147], ["Y", "4c", 0.4854, 0.25, 0.8619], ["P", "8d", 0.2043, 0.5386, 0.9972], ["S", "4c", 0.0088, 0.25, 0.3162], ["S", "4c", 0.4867, 0.25, 0.6888]], "relaxed_in": "r²SCAN", "starting_structure": "a calculated one from the Materials Project"}, "values": {"refractive_index_at_long_wavelengths": 3.21, "electronic_permittivity": 10.3, "refractive_index_at_589_nm": 3.6, "refractive_index_at_589_nm_by_polarisation": {"along a": 3.74, "along b": 3.88, "along c": 3.18}, "birefringence_at_long_wavelengths": 0.351, "birefringence_at_589_nm": 0.694, "abbe_number": null, "onset_of_direct_absorption_at_1_per_μm_eV": 0.95, "onset_above_band_gap_eV": 0.05, "onset_of_direct_absorption_at_10_per_μm_eV": 2.65, "direct_absorption_at_589_nm_per_μm": 6.3, "efficiency_of_an_ideal_solar_cell_0.5_μm_thick_by_direct_absorption_percent": 23.1}, "ground_state": {"method": "r²SCAN", "program": "dft", "energy_above_hull_meV_per_atom": 0, "magnetic_order": "none"}, "notes_on_the_results": {"notes": ["Every transition is moved up by 0.37 eV, which makes the least direct gap 0.92 eV, as in HSE06. That is also its band gap, to within 0.02 eV.", "The transition across r²SCAN's least direct gap, at the zone-boundary point k = (0.5, 0, 0), is weak: its Kane energy 2|p|²/m is 0.17 eV, as a mean over polarisations (0.00 along a, 0.52 along b and 0.00 along c). Several states lie at each end, and the Kane energy is summed over those at one end. The first transition at that point whose mean Kane energy is 1 eV or more lies 2.07 eV higher.", "Some polarisation reaches 1 per μm at 0.92 eV, and at 1.94 eV all of them do, a spread of 1.02 eV. By axis, it is first reached at 1.94 eV along a, 0.92 eV along b and 1.49 eV along c.", "Up to 8 eV, the mean ε₂, smoothed, has peaks of 12 at 3.3 eV and 13 at 5.0 eV.", "Light of 589 nm lies above the direct gap, so the index there is the real part of a complex one, which we haven't tested and which can change fast with the wavelength. The mean index rises by 0.2694 from 656 to 486 nm, for an Abbe number of 9.7, which doesn't count, since the crystal absorbs at or near those wavelengths.", "Sunlight (AM1.5G) offers 52.1 mA/cm² above the band gap of 0.90 eV, of which a film 500 nm thick on a mirror, with no reflection at its front, absorbs 41.2. With only the radiative loss of a perfect absorber with that gap, a film's efficiency would be 23.1%.", "The onsets share the error of HSE06's gap. In our tests on 27 semiconductors to which it gave under 1 eV, HSE06 missed the measured gap by 0.2 eV on average.", "The remaining notes are on the crystal's structure and ground state.", "At its size, the gap in r²SCAN is typically 20 to 40% too narrow, by our tests, and can be under half the real one."]}, "run_times": {"this_property": ["HSE06 single point with band energies (24 atoms, 36 k-points, bands at 3 k-points): 2.8 min on 32 vCPUs (Intel Xeon).", "r²SCAN single point with independent-particle optics, 2 runs (24 atoms, 80 k-points): 23 s (1 k-point for the optics, 74 empty bands) and 4.1 min (133 empty bands) on 16 vCPUs.", "Together these used 2.7 vCPU-hours."]}}